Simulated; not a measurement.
{"formula": "Nb2Rh9Ga", "space_group": "P4/mmm", "property": "relaxed structure and formation energy", "method": {"name": "r²SCAN", "program": "dft", "known_error": "On alloys and other crystals with few anions or none in our tests, it missed measured formation enthalpies by 0.05 eV per atom and volumes by 1.5% on average. Its competing phases and elements may have used any of our builds. Put on one zero, their energies agreed within 0.13 meV per atom in nine of ten, but about one magnetic run in fifty ended in another state."}, "notes": ["A learned potential took the relaxation's first steps, and DFT finished it. No distortion of lower symmetry was looked for, except any that an order of spins or orbitals brings, so the crystal may be unstable against one.", "The hull is built from a list of measured and predicted phases of these elements, in the same method. Most of those were relaxed by a learned potential and then loosely by DFT, which in a few left the potential's cell as it was.", "In our tests the cohesive energies of 22 transition metals missed by 0.4 eV per atom on average, and a compound carries its elements' errors in proportion.", "The states at the Fermi level are averaged over about 0.1 eV.", "A label such as Rh1 counts that element's sites, in the structure's order.", "The formation energy is relative to bcc Nb, fcc Rh and α-Ga.", "Our list of phases has no other structure of this formula, so none was compared."], "values": {"formation_energy_eV_per_atom": -0.501, "energy_above_hull_meV_per_atom": 8, "cohesive_energy_eV_per_atom": 5.89, "band_gap_eV": 0.0, "states_at_fermi_level_per_eV_per_atom": 0.64, "unenhanced_sommerfeld_coefficient_mJ_per_K2_per_mol_of_atoms": 1.5, "density_g_per_cm3": 11.47, "volume_Å3_per_atom": 14.25, "magnetic_order": "none", "dimensions_of_bonding": 3, "is_polar": false, "nearest_neighbours_Å": {"Nb–Rh": 2.68, "Rh–Ga": 2.71, "Rh–Rh": 2.71}, "neighbours": {"Nb": "12 Rh (4 at 2.68, 4 at 2.73 and 4 at 2.76 Å) [cuboctahedron]", "Rh1": "8 Rh at 2.71 Å and 4 Ga at 2.73 Å [cuboctahedron]", "Rh2": "8 Rh (4 at 2.72 and 4 at 2.73 Å) and 4 Nb at 2.76 Å [cuboctahedron]", "Rh3": "8 Rh (4 at 2.72 and 4 at 2.73 Å) and 4 Nb at 2.73 Å [cuboctahedron]", "Rh4": "2 Nb at 2.68 Å, 8 Rh (2 at 2.71 and 6 at 2.73 Å) and 2 Ga at 2.71 Å [cuboctahedron]", "Ga": "12 Rh (8 at 2.71 and 4 at 2.73 Å) [cuboctahedron]"}, "shortest_distances_of_other_pairs_Å": {"Nb–Ga": 3.76, "Nb–Nb": 3.86, "Ga–Ga": 3.86}, "lowest_mixture_of_other_formulas": [{"formula": "NbRh3", "space_group": "P6_3/mmc", "share_of_atoms": 0.667, "formation_energy_eV_per_atom": -0.582, "structure_is_from": "the Materials Project"}, {"formula": "Rh2Ga", "space_group": "Pnma", "share_of_atoms": 0.25, "formation_energy_eV_per_atom": -0.487, "structure_is_from": "Alexandria"}, {"formula": "Rh", "share_of_atoms": 0.083}], "energy_above_that_mixture_meV_per_atom": 8}, "structure": {"cell": {"a": 3.861, "c": 11.475}, "sites": [["Nb", "2g", 0, 0, 0.3275], ["Rh", "1c", 0.5, 0.5, 0], ["Rh", "2e", 0, 0.5, 0.5], ["Rh", "2h", 0.5, 0.5, 0.3334], ["Rh", "4i", 0, 0.5, 0.1653], ["Ga", "1a", 0, 0, 0]], "relaxed_in": "r²SCAN", "before_relaxation": {"source": "a calculated one from the Alexandria database", "space_group": "P4/mmm", "cell": {"a": 3.899, "c": 11.593}, "sites": [["Nb", "2g", 0, 0, 0.3278], ["Rh", "1c", 0.5, 0.5, 0], ["Rh", "2e", 0, 0.5, 0.5], ["Rh", "2h", 0.5, 0.5, 0.3334], ["Rh", "4i", 0, 0.5, 0.1654], ["Ga", "1a", 0, 0, 0]]}}, "notes_on_the_results": {"notes": ["No lower state came from starting with parallel or opposed spins."]}, "run_times": {"relaxation_and_ground_state": ["The learned potential PET-MAD, first guess at the structure, which DFT may not use (12 atoms): 9 s on 4 vCPUs (Intel Xeon).", "r²SCAN single point, 9 runs (12 atoms): from 6 s (196 k-points, light settings) to 27 s (486 k-points) on 4 vCPUs (Intel Xeon), summing to 2.4 min.", "r²SCAN single point, 3 runs (24 atoms, spin-polarised, light settings): from 17 s (100 k-points) to 26 s (128 k-points) on 16 vCPUs (Intel Xeon), summing to 65 s.", "r²SCAN relaxation, 2 runs (12 atoms, 5 steps): 9 s (256 k-points) and 32 s (486 k-points) on 16 vCPUs (Intel Xeon).", "r²SCAN single point with band energies (12 atoms, 256 k-points, bands at 126 k-points): 14 s on 16 vCPUs (Intel Xeon).", "Together these used 42 vCPU-minutes."]}}